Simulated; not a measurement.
{"formula": "Mo6FeRh3N2", "space_group": "P2_1", "property": "magnetic ground state among collinear orders", "method": {"name": "r²SCAN", "program": "dft", "known_error": "On metals of V to Ni other than oxides and halides in our tests, it told rightly whether a magnet has a net moment or is an antiferromagnet in 82 of 96, made strong magnets' net moments 14% too large on average, and gave moments to 13 of 22 that have no magnetic order. Its competing phases and elements may have used any of our builds. Put on one zero, their energies agreed within 0.13 meV per atom in nine of ten, but about one magnetic run in fifty ended in another state."}, "notes": ["The moments are spins alone, and a site's is that within a sphere whose radius is about 0.4 of its atom's shortest bond.", "A label such as Mo4 counts that element's sites, in the structure's order.", "Moments that are too large can reverse the polarisation's sign, as they do in iron.", "In our tests r²SCAN made most magnetic metals' net moments too large, a few by over half. A weak moment can be several times too large, and even a large one may not be real."], "caution": "Some of these results are doubtful; see the notes after them.", "structure": {"cell": {"a": 6.767, "b": 6.776, "c": 6.776, "beta": 90.72}, "sites": [["Mo", "2a", 0.0429, 0, 0.051], ["Mo", "2a", 0.1238, 0.3271, 0.3002], ["Mo", "2a", 0.1981, 0.582, 0.6265], ["Mo", "2a", 0.2925, 0.6734, 0.1302], ["Mo", "2a", 0.3799, 0.9226, 0.7928], ["Mo", "2a", 0.4535, 0.2465, 0.5452], ["Fe", "2a", 0.3213, 0.3087, 0.9347], ["Rh", "2a", 0.0706, 0.1893, 0.6972], ["Rh", "2a", 0.1893, 0.9382, 0.4355], ["Rh", "2a", 0.4383, 0.0605, 0.1775], ["N", "2a", 0.1265, 0.7544, 0.8747], ["N", "2a", 0.3724, 0.5, 0.3801]], "relaxed_in": "r²SCAN", "starting_structure": "a calculated one from the Materials Project"}, "values": {"magnetic_order": "ferromagnetic", "kind_of_order_is_decided_in_this_method": true, "net_moment_μB_per_formula_unit": 3.9, "magnetisation_T": 0.29, "site_moments_μB": {"Mo4": 0.05, "Mo6": 0.05, "Fe": 3.09, "Rh1": 0.22, "Rh2": 0.16, "Rh3": 0.29}, "spin_polarisation_at_fermi_level_percent": -5, "list_of_orders": [{"order": "parallel spins", "energy_meV_per_magnetic_atom": 0}, {"order": "spins opposed in none of the Fe–Fe pairs at 4.25 Å, all at 5.59 Å and 2/3 at 6.77 Å", "energy_meV_per_magnetic_atom": 9.1}, {"order": "spins opposed in none of the Fe–Fe pairs at 4.25 Å, none at 5.59 Å and 1/6 at 6.77 Å", "energy_meV_per_magnetic_atom": 9.7}, {"order": "spins opposed in none of the Fe–Fe pairs at 4.25 Å, all at 5.59 Å and 1/3 at 6.77 Å", "energy_meV_per_magnetic_atom": 15.6}, {"order": "spins opposed in all of the Fe–Fe pairs at 4.25 Å, all at 5.59 Å and 1/3 at 6.77 Å", "energy_meV_per_magnetic_atom": 66}]}, "ground_state": {"method": "r²SCAN", "program": "dft", "energy_above_hull_meV_per_atom": 12}, "notes_on_the_results": {"notes": ["By their coarse meshes of k-points, the list's energies can be several meV off.", "The polarisation is averaged over about 0.1 eV, and is negative since it favours the minority spin.", "This is the lowest state found from 14 collinear starts. The list's distances and energies, per Fe, are from rougher runs with fewer k-points, on the structure relaxed from parallel spins. With the two compared states relaxed and with the full k-points, the best other state lies 6.3 meV per Fe higher. The list leaves out further states, from +22 up."]}}